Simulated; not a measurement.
{"material": "amorphous Si₇₇Zn₂₃ oxide", "family": "silicate glasses and oxynitrides", "design": {"base": "Si", "second": "Zn", "second_percent": 23, "third": null, "third_percent": 0, "fourth": null, "fourth_percent": 0, "nitrogen": 0}, "nominal_atomic_percent": {"O": 63.9, "Si": 27.8, "Zn": 8.3}, "method": "One cell of this glass, which learned potentials quenched from the melt and DFT then relaxed. One cell's values scatter about the glass's. Springs kept the hot anions from pairing. So fast a quench leaves more disorder than a real glass has, and the composition may really crystallise or unmix. VASP then calculated the cells in r²SCAN+rVV10 at one k-point, without spin. A learned potential proposes how the ions follow a strain or a field, and directions in which it slides are pinned. That can leave one cell's modulus a fifth too high. The moduli are Voigt's averages, an upper bound. Neighbours are counted within 1.32 times the cation's usual distance to its three nearest anions, and their means are over the cations. The mean bond length averages each kind of bond's median. The formation energy is from the elements' crystals and molecules, with no correction. The electrons' responses are plain r²SCAN's. The spectrum is of independent electrons on a finer mesh, with the empty bands raised by HSE06's shift. Tauc's line is fitted where α is 30,000 to 200,000 per cm, and no gap is given where it ends well below the cells' lowest transitions. The index is at 633 nm, from ε∞ in a finite field, with that spectrum's dispersion.", "check_against_measurements": {"summary": "Against measurements on dense films and bulk glasses of oxides and oxynitrides, this method's mean error, and its root-mean-square error in a change, were: density 1% low and 5% (45 cases); Young's modulus 18% low and 21% (29 cases); index 1% high and 3% (34 cases); dielectric constant κ 3% low and 37% (76 cases); Tauc gap 13% low and 23% (31 cases, and 1 with no value). Over amorphous materials of all sorts, they were 1% high and 2% for 50 bond lengths, and 1% high and 13% for 53 coordination numbers. No formation energy or thermal conductivity was compared.", "properties": {"density": {"bar": "met", "least_change_taken_as_resolved": "12%"}, "Young's modulus": {"bar": "missed, with an error in a change of 21% (23% among films), against a bar of 11% and 64% for predicting no change", "least_change_taken_as_resolved": "26%"}, "refractive index": {"bar": "missed, with an error in a change of 4.1% among films, against a bar of 3.5% and 19% for predicting no change", "least_change_taken_as_resolved": "7%"}, "dielectric constant κ": {"bar": "missed, with an error in a change of 37% (45% among films), against a bar of 15% and 90% for predicting no change", "least_change_taken_as_resolved": "45%"}, "Tauc gap": {"bar": "missed, with an error in a change of 23%, against a bar of 9% and 39% for predicting no change", "least_change_taken_as_resolved": "26%"}, "mean bond length": {"bar": "missed, with an error in a change of 2.7% among films, against a bar of 2% and 22% for predicting no change", "least_change_taken_as_resolved": "4%"}, "mean coordination number": {"bar": "missed, with an error in a change of 13% (15% among films), against a bar of 10% and 69% for predicting no change", "least_change_taken_as_resolved": "17%"}}}, "atoms_in_the_cell": {"O": 64, "Si": 28, "Zn": 8}, "density_g_per_cm3": 2.749, "youngs_modulus_gpa": 63.401, "mean_coordination": 3.944, "mean_bond_length_angstrom": 1.688, "formation_energy_ev_per_atom": -2.715, "static_dielectric_constant": 5.308, "refractive_index": 1.545, "tauc_gap_ev": 5.15, "bulk_modulus_gpa": 39.177, "shear_modulus_gpa": 25.767, "electronic_dielectric_constant": 2.355, "hse06_gap_between_levels_at_gamma_ev": 5.365, "failures": [], "structure_from_the_learned_potential": {"cubic_cell_side_angstrom": 11.273, "positions_angstrom": {"O": [[7.97, 0.608, 10.301], [1.104, 10.344, 0.849], [8.017, 7.894, 1.258], [3.695, 3.116, 0.729], [5.896, 4.635, 0.438], [3.685, 9.195, 2.806], [9.669, 8.517, 10.552], [0.144, 9.394, 5.106], [2.827, 7.011, 1.584], [1.668, 0.295, 4.743], [7.29, 6.644, 4.279], [10.29, 5.636, 8.487], [9.811, 11.085, 0.784], [5.229, 8.618, 8.742], [10.588, 3.812, 1.21], [1.513, 5.31, 8.169], [0.096, 0.651, 2.707], [6.711, 4.901, 8.635], [2.394, 6.482, 4.232], [9.269, 10.583, 4.146], [5.914, 1.947, 11.206], [6.645, 3.484, 6.46], [6.527, 10.1, 0.827], [10.16, 10.811, 9.445], [0.73, 2.745, 4.307], [9.342, 5.471, 2.942], [2.609, 8.363, 8.47], [7.442, 8.743, 5.842], [3.821, 10.588, 7.818], [9.314, 1.939, 5.252], [11.074, 3.196, 7.615], [10.771, 9.31, 2.532], [9.948, 6.269, 0.518], [10.153, 1.962, 10.613], [1.256, 2.16, 0.427], [9.171, 5.274, 5.529], [9.62, 7.748, 4.302], [3.303, 0.512, 0.5], [4.715, 3.604, 9.58], [0.388, 4.012, 10.084], [1.387, 10.474, 7.124], [4.834, 10.717, 4.659], [4.475, 3.661, 7.265], [6.823, 9.038, 3.243], [6.599, 2.136, 8.631], [6.441, 10.506, 7.422], [4.163, 6.443, 9.721], [4.032, 6.576, 7.208], [5.05, 8.064, 4.812], [8.774, 10.996, 6.565], [4.844, 1.995, 5.228], [8.554, 9.015, 8.238], [0.597, 5.807, 2.279], [4.772, 4.664, 4.762], [5.354, 1.301, 2.778], [7.816, 6.672, 10.208], [7.103, 0.71, 4.698], [5.51, 11.183, 9.708], [2.025, 10.631, 9.722], [11.199, 8.643, 8.384], [3.382, 9.181, 0.207], [5.382, 7.789, 1.353], [2.748, 9.221, 5.263], [2.495, 1.74, 2.687]], "Si": [[5.139, 3.493, 5.735], [5.536, 0.876, 4.284], [5.254, 10.215, 8.442], [5.892, 3.561, 8.217], [2.697, 1.924, 1.112], [6.701, 8.115, 4.559], [8.894, 6.265, 4.302], [6.533, 1.153, 9.901], [2.441, 10.486, 11.264], [7.822, 9.783, 7.029], [11.06, 10.689, 1.716], [9.54, 0.473, 10.603], [6.713, 8.761, 1.63], [1.467, 10.193, 5.54], [5.071, 3.411, 11.186], [0.132, 4.442, 8.532], [3.858, 8.289, 1.465], [1.218, 1.405, 3.63], [11.225, 2.986, 11.231], [1.955, 6.409, 2.765], [10.2, 9.244, 4.053], [8.838, 7.335, 11.259], [4.08, 9.353, 4.374], [4.049, 7.513, 8.511], [9.93, 9.231, 9.12], [10.384, 5.323, 1.735], [2.381, 9.996, 8.287], [8.631, 0.467, 5.124]], "Zn": [[3.985, 6.259, 5.337], [0.705, 7.029, 8.267], [5.989, 5.965, 10.367], [8.381, 3.583, 5.699], [5.636, 0.352, 1.271], [3.421, 4.927, 8.491], [11.099, 2.74, 5.87], [8.452, 5.602, 8.684]]}}, "structure_relaxed_by_dft": {"cubic_cell_side_angstrom": 11.213, "positions_angstrom": {"O": [[7.928, 0.584, 10.215], [1.125, 10.299, 0.847], [8.046, 7.89, 1.268], [3.703, 3.119, 0.756], [5.913, 4.643, 0.493], [3.683, 9.107, 2.757], [9.71, 8.441, 10.479], [0.077, 9.377, 5.11], [2.86, 6.902, 1.594], [1.604, 0.342, 4.736], [7.222, 6.561, 4.268], [10.236, 5.649, 8.468], [9.755, 10.995, 0.757], [5.221, 8.588, 8.728], [10.541, 3.735, 1.221], [1.516, 5.272, 8.112], [0.071, 0.668, 2.676], [6.666, 4.921, 8.578], [2.344, 6.437, 4.242], [9.159, 10.509, 4.055], [5.919, 1.961, 11.166], [6.567, 3.49, 6.416], [6.49, 10.051, 0.81], [10.131, 10.75, 9.357], [0.696, 2.802, 4.238], [9.274, 5.404, 2.93], [2.598, 8.332, 8.429], [7.368, 8.676, 5.817], [3.82, 10.524, 7.723], [9.278, 1.925, 5.2], [10.952, 3.198, 7.576], [10.743, 9.24, 2.517], [9.889, 6.179, 0.497], [10.115, 1.941, 10.53], [1.291, 2.12, 0.392], [9.128, 5.218, 5.521], [9.545, 7.687, 4.276], [3.35, 0.491, 0.534], [4.707, 3.618, 9.561], [0.407, 4.002, 10.039], [1.369, 10.469, 7.095], [4.793, 10.64, 4.621], [4.413, 3.643, 7.248], [6.756, 8.958, 3.222], [6.57, 2.152, 8.579], [6.447, 10.481, 7.403], [4.114, 6.441, 9.752], [4.042, 6.535, 7.218], [4.984, 7.991, 4.799], [8.77, 10.904, 6.494], [4.763, 1.958, 5.23], [8.526, 8.935, 8.187], [0.592, 5.754, 2.254], [4.663, 4.622, 4.718], [5.319, 1.315, 2.765], [7.762, 6.696, 10.156], [7.041, 0.723, 4.705], [5.442, 11.162, 9.659], [2.062, 10.62, 9.667], [11.171, 8.603, 8.269], [3.368, 9.087, 0.173], [5.398, 7.707, 1.28], [2.677, 9.182, 5.202], [2.484, 1.735, 2.687]], "Si": [[5.05, 3.466, 5.707], [5.48, 0.866, 4.271], [5.239, 10.179, 8.394], [5.859, 3.573, 8.163], [2.719, 1.911, 1.118], [6.632, 8.036, 4.539], [8.833, 6.2, 4.287], [6.499, 1.168, 9.845], [2.466, 10.426, 11.208], [7.8, 9.717, 6.985], [11.006, 10.625, 1.699], [9.496, 0.456, 10.518], [6.701, 8.708, 1.605], [1.413, 10.167, 5.514], [5.084, 3.424, 11.168], [0.118, 4.437, 8.495], [3.865, 8.191, 1.423], [1.18, 1.435, 3.601], [11.19, 2.948, 11.165], [1.948, 6.33, 2.764], [10.117, 9.183, 4.018], [8.831, 7.301, 11.197], [4.028, 9.282, 4.336], [4.038, 7.483, 8.514], [9.913, 9.168, 9.042], [10.324, 5.25, 1.728], [2.376, 9.967, 8.23], [8.582, 0.459, 5.068]], "Zn": [[3.927, 6.221, 5.357], [0.761, 7.004, 8.204], [5.953, 5.998, 10.378], [8.304, 3.532, 5.664], [5.582, 0.352, 1.259], [3.396, 4.891, 8.52], [11.037, 2.793, 5.82], [8.396, 5.625, 8.632]]}}, "run_times": ["melt and quench on the learned potential PET-MAD-S 1.6 (with VASP's single points, to correct its pressure), 6 runs (100 to 102 atoms): 5,535 to 7,750 s each on 4 vCPUs (AMD EPYC).", "r²SCAN+rVV10 relaxation in VASP, 6 runs (100 to 102 atoms): 490 to 3,012 s each on 16 vCPUs (AMD EPYC).", "r²SCAN response to a field in VASP, 4 runs (100 to 102 atoms): 1,137 to 1,739 s each on 16 vCPUs (AMD EPYC).", "r²SCAN response to a field in VASP (again, by damped steps, as the Born charges had missed their sum rule), 3 runs (100 to 102 atoms): 1,058 to 3,068 s each on 16 vCPUs (AMD EPYC, Intel Xeon).", "r²SCAN+rVV10 force constants in VASP, 4 runs (100 to 102 atoms): 1,369 to 2,055 s each on 16 vCPUs (AMD EPYC, Intel Xeon).", "r²SCAN+rVV10 elastic constants in VASP, 6 runs (100 to 102 atoms): 1,628 to 2,989 s each on 16 vCPUs (AMD EPYC).", "HSE06 levels in VASP, 4 runs (100 to 102 atoms): 211 to 262 s each on 16 vCPUs (AMD EPYC, Intel Xeon).", "r²SCAN optical spectrum in VASP, 4 runs (100 to 102 atoms): 420 to 949 s each on 16 vCPUs (AMD EPYC, Intel Xeon)."]}